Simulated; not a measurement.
{"formula": "RbNdP4O12", "space_group": "C2/c", "property": "electric field gradients and quadrupole couplings", "method": {"name": "r²SCAN", "program": "our DFT code", "known_error": "In our tests on 74 crystals, 83 quadrupole couplings of various elements lay typically 10% from the measured ones, and within 25% four times in five, though small ones can be far off."}, "notes": ["The gradients are for atoms at rest. Vzz is the tensor's principal value of largest size. A coupling is the size of eQVzz/h, for the isotope's tabulated quadrupole moment Q (Stone, IAEA, INDC(NDS)-0833, 2021). A site's number counts its element's sites in the structure's order.", "Any hyperfine field from the 4f moments of Nd is left out.", "The remaining notes are on the crystal's structure and ground state.", "Nd is calculated as trivalent, with its 4f electrons held in the core, so their moment and levels are left out. Its PAW file is pslibrary's, regenerated with an added f projector that was set by agreement with VASP.", "The gap in r²SCAN is usually too narrow, but the 4f levels that are left out, above all Pr's and Tb's, can really lie inside a wide gap, and make the real one narrower still."], "values": {"sites": {"Rb": {"Vzz_1e21_V_per_m2": -2.66, "asymmetry": 0.75, "Vzz_axis": "along b", "isotope": "87Rb", "quadrupole_coupling_size_MHz": 8.6, "highest_NQR_line_MHz": 4.69}, "Nd": {"Vzz_1e21_V_per_m2": null}, "P1": {"Vzz_1e21_V_per_m2": -7.47, "asymmetry": 0.66}, "P2": {"Vzz_1e21_V_per_m2": -7.95, "asymmetry": 0.58}, "O1": {"Vzz_1e21_V_per_m2": 8.42, "asymmetry": 0.09, "isotope": "17O", "quadrupole_coupling_size_MHz": 5.21, "highest_NQR_line_MHz": 1.56}, "O2": {"Vzz_1e21_V_per_m2": 13.6, "asymmetry": 0.23, "isotope": "17O", "quadrupole_coupling_size_MHz": 8.41, "highest_NQR_line_MHz": 2.5}, "O3": {"Vzz_1e21_V_per_m2": 13.8, "asymmetry": 0.41, "isotope": "17O", "quadrupole_coupling_size_MHz": 8.53, "highest_NQR_line_MHz": 2.48}, "O4": {"Vzz_1e21_V_per_m2": 8.46, "asymmetry": 0.29, "isotope": "17O", "quadrupole_coupling_size_MHz": 5.24, "highest_NQR_line_MHz": 1.55}, "O5": {"Vzz_1e21_V_per_m2": 8.66, "asymmetry": 0.32, "isotope": "17O", "quadrupole_coupling_size_MHz": 5.36, "highest_NQR_line_MHz": 1.58}, "O6": {"Vzz_1e21_V_per_m2": 8.62, "asymmetry": 0.22, "isotope": "17O", "quadrupole_coupling_size_MHz": 5.34, "highest_NQR_line_MHz": 1.59}}}, "structure": {"cell": {"a": 7.905, "b": 12.802, "c": 10.685, "beta": 110.98}, "sites": [["Rb", "4e", 0, 0.1868, 0.25], ["Nd", "4e", 0, 0.8783, 0.25], ["P", "8f", 0.0388, 0.3339, 0.9922], ["P", "8f", 0.2167, 0.477, 0.441], ["O", "8f", 0.0624, 0.2528, 0.6064], ["O", "8f", 0.0674, 0.4316, 0.9098], ["O", "8f", 0.0977, 0.3753, 0.4376], ["O", "8f", 0.1488, 0.0089, 0.4208], ["O", "8f", 0.2066, 0.3037, 0.1049], ["O", "8f", 0.2234, 0.0318, 0.6749]], "relaxed_in": "r²SCAN", "starting_structure": "a measured one from the Crystallography Open Database"}, "ground_state": {"method": "r²SCAN", "program": "our DFT code", "energy_above_hull_meV_per_atom": 0, "magnetic_order_without_4f_moments": "none"}, "notes_on_the_results": {"notes": ["In 10²¹ V/m², Vzz comes out as −3.86 (asymmetry 0.17) at Nd. That isn't given as a value, since the 4f electrons are frozen as a round shell, which leaves out their own gradient."]}, "run_times": {"this_property": ["Our DFT code, r²SCAN single point with electric field gradients (36 atoms, 96 k-points): 22 s on 16 vCPUs (AMD EPYC)."]}}